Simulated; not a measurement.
{"material": "β-Al₁.₅Ga₀.₅O₃/β-Al₀.₂₅Ga₁.₇₅O₃ on β-Al₁.₂₅Ga₀.₇₅O₃(−201)", "family": "junctions of β-Ga₂O₃'s alloys", "design": {"substrate": "beta-Al1.25Ga0.75O3", "face": "-201", "first": "beta-Al1.5Ga0.5O3", "second": "beta-Al0.25Ga1.75O3"}, "junction": "β-Al₁.₅Ga₀.₅O₃/β-Al₀.₂₅Ga₁.₇₅O₃ on β-Al₁.₂₅Ga₀.₇₅O₃(−201)", "structure": "β-gallia", "substrate": "β-Al₁.₂₅Ga₀.₇₅O₃", "face": "(−201)", "method": {"program": "dft", "version": "0.2.0 for most permittivities and relaxations of superlattices", "settings": "PAW at 520 eV. Each layer is relaxed in r²SCAN as a strained bulk crystal. Its band edges are those of a dielectric-dependent hybrid, which is PBE0 with its share of exact exchange set once to the inverse of the layer's electronic permittivity in r²SCAN. r²SCAN adds the shifts from a finer k-mesh and from spin–orbit coupling. The potentials at the atoms of an r²SCAN superlattice line up the two layers, whose middles are held while the interfaces relax, and the barriers are the mean of its two interfaces'."}, "check_against_measurements": {"summary": "The barrier for electrons was compared with 10 measured junctions of β-(Al,Ga)₂O₃ on β-Ga₂O₃ (Bhuiyan et al., 2020, 2021 and 2023; Wakabayashi et al., 2018), each a valence offset from photoemission plus measured gaps, with up to 52% Al, which was rounded to eighths. Its mean error was 0.07 eV in a value and 0.12 eV in a change between two junctions, but nine of the ten come from one laboratory and are uncertain by 0.15 to 0.2 eV, and four are on (100), which isn't offered here since its calculated value depends by up to 0.2 eV on where the alloy's cell is cut. The barrier for holes, on which the type of alignment rests, failed its check, and the face's effect, alloys with In or more Al, other substrates and the gaps are unchecked.", "properties": {"barrier for electrons": {"bar": "met", "least_change_taken_as_resolved": "0.2 eV"}}, "failed": {"barrier for holes": "an error in a change of 0.133 eV, against a bar of 0.06 and 0.125 for predicting no change"}}, "warnings": "An alloy is one small ordered cell, the interfaces are undoped, and the atoms don't vibrate. Whether a layer could be grown, or would relax its strain, separate or take another structure, is untested.", "definitions": "The barrier for electrons is the second layer's conduction edge less the first's, and that for holes is the first's valence edge less the second's. Of the four methods, the last is the result, and the only one that the check against measurements speaks of. The substrate only sets the lattice in the plane. Strain is positive under tension, against a lattice that in an alloy is interpolated linearly between calculated ones.", "barriers_from_the_first_layer_into_the_second_eV": {"r²SCAN": {"electrons": -1.005, "holes": -0.056}, "HSE06": {"electrons": -0.942, "holes": -0.091}, "dielectric-dependent hybrid": {"electrons": -1.102, "holes": -0.381}, "that hybrid with spin–orbit coupling": {"electrons": -1.102, "holes": -0.381}}, "calculated_alignment": "straddling (type I)", "layers": [{"material": "β-Al₁.₅Ga₀.₅O₃", "is_an_ordered_model_of_an_alloy": true, "strains_along_the_cell_vectors_in_the_plane_percent": [0.47, 0.54], "principal_strains_in_the_plane_percent": [0.47, 0.54], "strain_along_the_growth_percent": -0.38, "mean_bonds_A": {"Al–O": 1.934, "Al–O in tetrahedra": 1.774, "Ga–O in tetrahedra": 1.84}, "electronic_permittivity_r2scan": 3.16, "share_of_exact_exchange": 0.316, "orbitals_of_the_edges_r2scan": {"valence": {"O 2p": 0.979, "Al 3p": 0.01}, "conduction": {"O 2s": 0.3, "O 2p": 0.084, "Al 3s": 0.262, "Al 3p": 0.015, "Ga 4s": 0.336}}, "gap_eV": {"r²SCAN": 4.408, "HSE06": 5.537, "dielectric-dependent hybrid": 6.984, "that hybrid with spin–orbit coupling": 6.984}, "structure_before_relaxing_A": {"symbols": ["O", "O", "O", "O", "O", "O", "O", "O", "O", "O", "O", "O", "Al", "Al", "Al", "Al", "Al", "Ga", "Al", "Ga"], "cell": [[14.392992, 0.0, 0.0], [0.0, 2.958, 0.0], [3.333726, 0.0, 4.561382]], "positions": [[3.213406, 0.0, 0.98982], [10.409902, 1.479, 0.98982], [12.751568, 0.0, 1.003504], [5.555072, 1.479, 1.003504], [8.022362, 0.0, 1.208766], [15.218858, 1.479, 1.208766], [9.704357, 0.0, 3.352616], [2.507861, 1.479, 3.352616], [4.97515, 0.0, 3.557878], [12.171646, 1.479, 3.557878], [14.513312, 0.0, 3.571562], [7.316816, 1.479, 3.571562], [4.91362, 0.0, 0.027368], [12.110116, 1.479, 0.027368], [12.813099, 0.0, 4.534014], [5.616603, 1.479, 4.534014], [14.381108, 0.0, 1.756132], [7.184611, 1.479, 1.756132], [3.345611, 0.0, 2.80525], [10.542107, 1.479, 2.80525]]}, "structure_after_relaxing_A": {"symbols": ["O", "O", "O", "O", "O", "O", "O", "O", "O", "O", "O", "O", "Al", "Al", "Al", "Al", "Al", "Ga", "Al", "Ga"], "cell": [[14.392992, 0.0, 0.0], [0.0, 2.958, 0.0], [3.362293, 0.0, 4.557701]], "positions": [[3.205714, -0.0, 1.023863], [10.467632, 1.479, 0.945861], [12.821171, 0.0, 0.936664], [5.524081, 1.479, 0.99008], [8.095722, 0.0, 1.159041], [15.205705, 1.479, 1.222106], [9.659563, -0.0, 3.39866], [2.54958, 1.479, 3.335595], [4.934114, -0.0, 3.621038], [12.231204, 1.479, 3.567621], [14.549571, 0.0, 3.533839], [7.287653, 1.479, 3.611841], [4.86075, -0.0, 0.032056], [12.147135, 1.479, -0.02078], [12.894535, 0.0, 4.525646], [5.60815, 1.479, 4.578482], [14.392522, 0.0, 1.73869], [7.187476, 1.479, 1.747126], [3.362763, -0.0, 2.819011], [10.567809, 1.479, 2.810576]]}}, {"material": "β-Al₀.₂₅Ga₁.₇₅O₃", "is_an_ordered_model_of_an_alloy": true, "strains_along_the_cell_vectors_in_the_plane_percent": [-1.87, -2.15], "principal_strains_in_the_plane_percent": [-2.15, -1.87], "strain_along_the_growth_percent": 1.5, "mean_bonds_A": {"Al–O": 1.924, "Ga–O": 1.976, "Ga–O in tetrahedra": 1.834}, "electronic_permittivity_r2scan": 3.64, "share_of_exact_exchange": 0.275, "orbitals_of_the_edges_r2scan": {"valence": {"O 2p": 0.986, "Ga 3d": 0.007}, "conduction": {"O 2s": 0.318, "O 2p": 0.027, "Al 3s": 0.037, "Ga 4s": 0.597, "Ga 4p": 0.019}}, "gap_eV": {"r²SCAN": 3.346, "HSE06": 4.504, "dielectric-dependent hybrid": 5.501, "that hybrid with spin–orbit coupling": 5.501}, "structure_before_relaxing_A": {"symbols": ["O", "O", "O", "O", "O", "O", "O", "O", "O", "O", "O", "O", "Al", "Ga", "Ga", "Ga", "Ga", "Ga", "Ga", "Ga"], "cell": [[14.392992, 0.0, 0.0], [0.0, 2.958, 0.0], [3.454316, 0.0, 4.728614]], "positions": [[3.239574, 0.0, 1.026109], [10.43607, 1.479, 1.026109], [12.778098, 0.0, 1.040295], [5.581602, 1.479, 1.040295], [8.054318, 0.0, 1.253083], [15.250814, 1.479, 1.253083], [9.79299, 0.0, 3.475531], [2.596494, 1.479, 3.475531], [5.06921, 0.0, 3.688319], [12.265706, 1.479, 3.688319], [14.607734, 0.0, 3.702505], [7.411238, 1.479, 3.702505], [4.914343, 0.0, 0.028372], [12.110839, 1.479, 0.028372], [12.932965, 0.0, 4.700242], [5.736469, 1.479, 4.700242], [14.427535, 0.0, 1.820516], [7.231038, 1.479, 1.820516], [3.419774, 0.0, 2.908098], [10.61627, 1.479, 2.908098]]}, "structure_after_relaxing_A": {"symbols": ["O", "O", "O", "O", "O", "O", "O", "O", "O", "O", "O", "O", "Al", "Ga", "Ga", "Ga", "Ga", "Ga", "Ga", "Ga"], "cell": [[14.392992, 0.0, 0.0], [0.0, 2.958, 0.0], [3.364819, 0.0, 4.741431]], "positions": [[3.269318, -0.0, 0.995952], [10.395111, 1.479, 1.037921], [12.755559, 0.0, 1.067124], [5.532957, 1.479, 0.994476], [8.005667, -0.0, 1.274871], [15.250067, 1.479, 1.247592], [9.681701, -0.0, 3.533268], [2.547719, 1.479, 3.479618], [5.050258, -0.0, 3.645317], [12.185762, 1.479, 3.67963], [14.544417, 0.0, 3.726295], [7.391378, 1.479, 3.737747], [4.924055, -0.0, 0.001309], [12.128753, 1.479, 0.015967], [12.801198, 0.0, 4.745589], [5.658584, 1.479, 4.724321], [14.38464, 0.0, 1.878626], [7.128506, 1.479, 1.886057], [3.406448, -0.0, 2.849085], [10.53601, 1.479, 2.893549]]}}], "superlattice": {"thicknesses_A": {"β-Al₀.₂₅Ga₁.₇₅O₃": 14.2, "β-Al₁.₅Ga₀.₅O₃": 13.7}, "atoms_held": [1, 4, 7, 10, 13, 16, 19, 22, 25, 28, 31, 34, 37, 40, 43, 46, 49, 52, 55, 58, 61, 64, 67, 70, 73, 76, 79, 82, 85, 88, 91, 94, 97, 100, 103, 106, 109, 112, 115, 118], "structure_before_relaxing_A": {"symbols": ["O", "O", "O", "O", "O", "O", "O", "O", "O", "O", "O", "O", "O", "O", "O", "O", "O", "O", "O", "O", "O", "O", "O", "O", "O", "O", "O", "O", "O", "O", "O", "O", "O", "O", "O", "O", "Al", "Al", "Al", "Ga", "Ga", "Ga", "Ga", "Ga", "Ga", "Ga", "Ga", "Ga", "Ga", "Ga", "Ga", "Ga", "Ga", "Ga", "Ga", "Ga", "Ga", "Ga", "Ga", "Ga", "O", "O", "O", "O", "O", "O", "O", "O", "O", "O", "O", "O", "O", "O", "O", "O", "O", "O", "O", "O", "O", "O", "O", "O", "O", "O", "O", "O", "O", "O", "O", "O", "O", "O", "O", "O", "Al", "Al", "Al", "Al", "Al", "Al", "Al", "Al", "Al", "Al", "Al", "Al", "Al", "Al", "Al", "Ga", "Ga", "Ga", "Al", "Al", "Al", "Ga", "Ga", "Ga"], "cell": [[14.392992, 0.0, 0.0], [0.0, 2.958, 0.0], [5.788344, 0.0, 27.897396]], "positions": [[3.269318, 0.0, 0.995952], [6.634137, 0.0, 5.737383], [9.998956, 0.0, 10.478814], [10.395111, 1.479, 1.037921], [13.75993, 1.479, 5.779352], [2.731757, 1.479, 10.520783], [12.755559, 0.0, 1.067124], [1.727386, 0.0, 5.808555], [5.092205, 0.0, 10.549986], [5.532957, 1.479, 0.994476], [8.897776, 1.479, 5.735907], [12.262595, 1.479, 10.477338], [8.005667, 0.0, 1.274871], [11.370486, 0.0, 6.016302], [14.735305, 0.0, 10.757733], [0.857075, 1.479, 1.247592], [4.221894, 1.479, 5.989023], [7.586713, 1.479, 10.730454], [9.681701, 0.0, 3.533268], [13.04652, 0.0, 8.274699], [16.411339, 0.0, 13.01613], [2.547719, 1.479, 3.479618], [5.912538, 1.479, 8.221049], [9.277357, 1.479, 12.96248], [5.050258, 0.0, 3.645317], [8.415077, 0.0, 8.386748], [11.779896, 0.0, 13.128179], [12.185762, 1.479, 3.67963], [15.550581, 1.479, 8.421061], [4.522408, 1.479, 13.162492], [14.544417, 0.0, 3.726295], [3.516244, 0.0, 8.467726], [6.881063, 0.0, 13.209157], [7.391378, 1.479, 3.737747], [10.756197, 1.479, 8.479178], [14.121016, 1.479, 13.220609], [4.924055, 0.0, 0.001309], [8.288874, 0.0, 4.74274], [11.653693, 0.0, 9.484171], [12.128753, 1.479, 0.015967], [1.10058, 1.479, 4.757398], [4.465399, 1.479, 9.498829], [12.801198, 0.0, 4.745589], [16.166017, 0.0, 9.48702], [5.137844, 0.0, 14.228451], [5.658584, 1.479, 4.724321], [9.023403, 1.479, 9.465752], [12.388222, 1.479, 14.207183], [14.38464, 0.0, 1.878626], [3.356467, 0.0, 6.620057], [6.721286, 0.0, 11.361488], [7.128506, 1.479, 1.886057], [10.493325, 1.479, 6.627488], [13.858144, 1.479, 11.368919], [3.406448, 0.0, 2.849085], [6.771267, 0.0, 7.590516], [10.136086, 0.0, 12.331947], [10.53601, 1.479, 2.893549], [13.900829, 1.479, 7.63498], [2.872656, 1.479, 12.376411], [13.300171, 0.0, 15.248156], [16.662464, 0.0, 19.805857], [5.631765, 0.0, 24.363558], [6.169097, 1.479, 15.170154], [9.53139, 1.479, 19.727855], [12.893683, 1.479, 24.285556], [8.522636, 0.0, 15.160957], [11.884929, 0.0, 19.718658], [15.247222, 0.0, 24.276359], [15.618538, 1.479, 15.214373], [4.587839, 1.479, 19.772074], [7.950132, 1.479, 24.329775], [3.797187, 0.0, 15.383334], [7.15948, 0.0, 19.941035], [10.521773, 0.0, 24.498736], [10.90717, 1.479, 15.446399], [14.269463, 1.479, 20.0041], [17.631756, 1.479, 24.561801], [5.361028, 0.0, 17.622953], [8.723321, 0.0, 22.180654], [12.085614, 0.0, 26.738355], [12.644037, 1.479, 17.559888], [16.00633, 1.479, 22.117589], [19.368623, 1.479, 26.67529], [15.028571, 0.0, 17.845331], [18.390864, 0.0, 22.403032], [7.360165, 0.0, 26.960733], [7.932669, 1.479, 17.791914], [11.294962, 1.479, 22.349615], [14.657255, 1.479, 26.907316], [10.251036, 0.0, 17.758132], [13.613329, 0.0, 22.315833], [16.975622, 0.0, 26.873534], [17.38211, 1.479, 17.836134], [6.351411, 1.479, 22.393835], [9.713704, 1.479, 26.951536], [14.955207, 0.0, 14.256349], [3.924508, 0.0, 18.81405], [7.286801, 0.0, 23.371751], [7.8486, 1.479, 14.203513], [11.210893, 1.479, 18.761214], [14.573186, 1.479, 23.318915], [8.596, 0.0, 18.749939], [11.958293, 0.0, 23.30764], [15.320586, 0.0, 27.865341], [15.702607, 1.479, 18.802775], [19.0649, 1.479, 23.360476], [2.245857, 1.479, 0.020781], [10.093987, 0.0, 15.962983], [13.45628, 0.0, 20.520684], [16.818573, 0.0, 25.078385], [17.281933, 1.479, 15.971419], [6.251234, 1.479, 20.52912], [9.613527, 1.479, 25.086821], [13.45722, 0.0, 17.043304], [16.819513, 0.0, 21.601005], [5.788814, 0.0, 26.158706], [6.269274, 1.479, 17.034869], [9.631567, 1.479, 21.59257], [12.99386, 1.479, 26.150271]]}, "structure_after_relaxing_A": {"symbols": ["O", "O", "O", "O", "O", "O", "O", "O", "O", "O", "O", "O", "O", "O", "O", "O", "O", "O", "O", "O", "O", "O", "O", "O", "O", "O", "O", "O", "O", "O", "O", "O", "O", "O", "O", "O", "Al", "Al", "Al", "Ga", "Ga", "Ga", "Ga", "Ga", "Ga", "Ga", "Ga", "Ga", "Ga", "Ga", "Ga", "Ga", "Ga", "Ga", "Ga", "Ga", "Ga", "Ga", "Ga", "Ga", "O", "O", "O", "O", "O", "O", "O", "O", "O", "O", "O", "O", "O", "O", "O", "O", "O", "O", "O", "O", "O", "O", "O", "O", "O", "O", "O", "O", "O", "O", "O", "O", "O", "O", "O", "O", "Al", "Al", "Al", "Al", "Al", "Al", "Al", "Al", "Al", "Al", "Al", "Al", "Al", "Al", "Al", "Ga", "Ga", "Ga", "Al", "Al", "Al", "Ga", "Ga", "Ga"], "cell": [[14.392992, 0.0, 0.0], [0.0, 2.958, 0.0], [5.788344, 0.0, 27.897396]], "positions": [[3.223144, -0.0, 0.99827], [6.634137, 0.0, 5.737383], [9.995744, -0.0, 10.482715], [10.372827, 1.479, 1.025025], [13.75993, 1.479, 5.779352], [2.730175, 1.479, 10.5164], [12.765683, 0.0, 1.060405], [1.727386, 0.0, 5.808555], [5.09273, 0.0, 10.548059], [5.531014, 1.479, 1.031153], [8.897776, 1.479, 5.735907], [12.257064, 1.479, 10.474975], [8.055111, 0.0, 1.244083], [11.370486, 0.0, 6.016302], [14.734055, -0.0, 10.759847], [0.902953, 1.479, 1.254084], [4.221894, 1.479, 5.989023], [7.581862, 1.479, 10.713122], [9.682339, 0.0, 3.528101], [13.04652, 0.0, 8.274699], [16.408566, 0.0, 13.006311], [2.550968, 1.479, 3.492371], [5.912538, 1.479, 8.221049], [9.229967, 1.479, 12.954709], [5.043501, -0.0, 3.648141], [8.415077, 0.0, 8.386748], [11.74421, -0.0, 13.14823], [12.182657, 1.479, 3.677552], [15.550581, 1.479, 8.421061], [4.552206, 1.479, 13.115827], [14.543655, 0.0, 3.719904], [3.516244, 0.0, 8.467726], [6.942836, 0.0, 13.195301], [7.395235, 1.479, 3.726603], [10.756197, 1.479, 8.479178], [14.091408, 1.479, 13.215154], [4.889942, -0.0, 0.05589], [8.288874, 0.0, 4.74274], [11.649661, 0.0, 9.48196], [12.12257, 1.479, 0.012806], [1.10058, 1.479, 4.757398], [4.466713, 1.479, 9.495387], [12.802061, 0.0, 4.740997], [16.166017, 0.0, 9.48702], [5.199702, 0.0, 14.163161], [5.656095, 1.479, 4.717083], [9.023403, 1.479, 9.465752], [12.359913, 1.479, 14.223447], [14.411026, 0.0, 1.865457], [3.356467, 0.0, 6.620057], [6.726539, 0.0, 11.350819], [7.169314, 1.479, 1.866503], [10.493325, 1.479, 6.627488], [13.850963, 1.479, 11.358846], [3.398924, -0.0, 2.852362], [6.771267, 0.0, 7.590516], [10.102914, -0.0, 12.338291], [10.53658, 1.479, 2.886587], [13.900829, 1.479, 7.63498], [2.87775, 1.479, 12.368089], [13.349334, 0.0, 15.246819], [16.662464, 0.0, 19.805857], [5.635759, 0.0, 24.362296], [6.194423, 1.479, 15.183322], [9.53139, 1.479, 19.727855], [12.894452, 1.479, 24.28971], [8.516158, 0.0, 15.159349], [11.884929, 0.0, 19.718658], [15.246236, -0.0, 24.278567], [15.618202, 1.479, 15.177015], [4.587839, 1.479, 19.772074], [7.954822, 1.479, 24.331807], [3.74471, -0.0, 15.411602], [7.15948, 0.0, 19.941035], [10.522564, 0.0, 24.495712], [10.863948, 1.479, 15.44182], [14.269463, 1.479, 20.0041], [17.635152, 1.479, 24.579728], [5.358932, -0.0, 17.625814], [8.723321, 0.0, 22.180654], [12.082076, -0.0, 26.744971], [12.642566, 1.479, 17.549044], [16.00633, 1.479, 22.117589], [19.419023, 1.479, 26.68402], [15.03372, -0.0, 17.845524], [18.390864, 0.0, 22.403032], [7.395626, 0.0, 26.949543], [7.935344, 1.479, 17.793144], [11.294962, 1.479, 22.349615], [14.617393, 1.479, 26.960206], [10.251107, -0.0, 17.761929], [13.613329, 0.0, 22.315833], [16.90783, -0.0, 26.887502], [17.376945, 1.479, 17.84676], [6.351411, 1.479, 22.393835], [9.741658, 1.479, 26.955701], [14.987726, 0.0, 14.199755], [3.924508, 0.0, 18.81405], [7.290636, -0.0, 23.373192], [7.854644, 1.479, 14.202475], [11.210893, 1.479, 18.761214], [14.571559, 1.479, 23.322514], [8.595448, -0.0, 18.753911], [11.958293, 0.0, 23.30764], [15.256834, -0.0, 27.93239], [15.705483, 1.479, 18.810435], [19.0649, 1.479, 23.360476], [2.27855, 1.479, 0.009195], [10.067998, -0.0, 15.972331], [13.45628, 0.0, 20.520684], [16.811621, -0.0, 25.09018], [17.24129, 1.479, 15.988844], [6.251234, 1.479, 20.52912], [9.620388, 1.479, 25.095521], [13.465289, 0.0, 17.040399], [16.819513, 0.0, 21.601005], [5.825706, 0.0, 26.155298], [6.268323, 1.479, 17.040374], [9.631567, 1.479, 21.59257], [12.983592, 1.479, 26.159174]]}}, "run_times": ["r²SCAN relaxation of a strained layer in the DFT code, 2 runs (20 atoms): 24 to 25 s each on 16 vCPUs (AMD EPYC).", "r²SCAN bands and permittivity of a strained layer in the DFT code, 2 runs (20 atoms): 53 to 80 s each on 16 vCPUs (Intel Xeon).", "r²SCAN, HSE06, dielectric-dependent hybrid and spin–orbit levels of a strained layer in the DFT code, 2 runs (20 atoms): 39 to 64 s each on 16 vCPUs (AMD EPYC, Intel Xeon).", "r²SCAN relaxation of the superlattice (120 atoms): 70 s on 16 vCPUs (AMD EPYC)."]}